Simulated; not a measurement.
{"formula": "Ca(BH4)2", "space_group": "P4_2/m", "property": "large polarons", "method": {"name": "r²SCAN, by Fröhlich's model and Feynman's solution of it, from the band masses, the Born charges and the vibrations at Γ", "program": "dft", "known_error": "In our tests on six simple semiconductors and halides, the electrons' coupling lay within 20% of the value that follows from measurements in five (listed by Devreese, arXiv:cond-mat/0004497) and was half of it in CuCl (whose measured phonon we took from memory), and holes, edges of d or f bands and compounds of Pb, Bi or Po weren't tested."}, "notes": ["Masses are in electron masses, at the polar phonons' energy from each band edge, and α is the Fröhlich coupling. The model leaves out short-range forces, which can trap a carrier whatever its α.", "The remaining notes are on the crystal's structure and ground state.", "The gap in r²SCAN is typically 20 to 30% too narrow, by our tests."], "caution": "The crystal's structure or ground state is in some doubt; see the notes after the results.", "structure": {"cell": {"a": 6.685, "c": 4.373}, "sites": [["Ca", "2c", 0, 0.5, 0], ["B", "4j", 0.2792, 0.1844, 0], ["H", "4j", 0.0981, 0.1734, 0], ["H", "4j", 0.3336, 0.0111, 0], ["H", "8k", 0.2733, 0.6599, 0.2742]], "relaxed_in": "r²SCAN", "starting_structure": "a calculated one from the Materials Project"}, "values": {"electron_frohlich_coupling": null, "electron_polaron_binding_meV": null, "electron_polaron_mass_m_e": null, "hole_frohlich_coupling": 5.05, "hole_polaron_binding_meV": 210, "hole_polaron_mass_m_e": 4.5, "mean_longitudinal_polar_phonon_meV": 39}, "ground_state": {"method": "r²SCAN", "program": "dft", "energy_above_hull_meV_per_atom": 9, "magnetic_order": "none"}, "notes_on_the_results": {"notes": ["ε∞ is 2.78 and ε₀ is 8.80, and 1/ε∞ − 1/ε₀, as a mean over directions, is 0.246. The longitudinal polar modes that screen most lie between 17 and 60 meV. One mean stands for them only roughly.", "Electrons, at R: the conductivity mass is 0.96, and α uses ⟨√m⟩² = 1.1. Summed over the polar modes, α is 5.06, and with a mean phonon of 39 meV the length √(ħ/2mω) is 9.5 Å. The polaron is bound by 211 meV, and its mass is 6.9. With the band's anisotropy, the coupling is taken to add to the polaron's mass as α = 6.07 would in a round band. By direction and band, the masses run from about 0.48 to 2.0 or more, so one mass stands for them only roughly. The polaron's mass is unsure, since at so strong a coupling it rises steeply with any error in α, and the carrier may trap itself. None of these numbers for the electrons counts as a value, since in r²SCAN another valley at Γ, or a flat stretch of the band, lies within 0.05 eV of their edge, and the model leaves that out.", "Holes, at M: the conductivity mass is 1.1, and α uses ⟨√m⟩² = 1.1. Summed over the polar modes, α is 5.05, and with a mean phonon of 39 meV the length √(ħ/2mω) is 9.5 Å. The polaron is bound by 210 meV, and its mass is 4.5.", "The remaining notes are on the crystal's structure and ground state.", "The crystal's relaxation began in space group P-4 with 22 atoms in the primitive cell, and ended within 0.03 Å of the higher symmetry of space group P4_2/m.", "The crystal lies 9 meV per atom above another structure of this formula, one from the Materials Project in space group Fddd."]}, "run_times": {"this_property": ["r²SCAN DFPT Γ-point phonons, permittivity and Born charges with their ground state (22 atoms, 48 k-points, further k-points of its own for the field's response): 28 s on 16 vCPUs (Intel Xeon).", "r²SCAN single point with band energies, 2 runs (22 atoms, 48 k-points): 9 s (bands at 91 k-points) and 13 s (bands at 49 k-points) on 16 vCPUs (Intel Xeon).", "r²SCAN single point with band energies, 2 runs (22 atoms, 48 k-points, bands at 3 k-points): 7 to 10 s each on 4 vCPUs (Intel Xeon).", "Together these used 14 vCPU-minutes."]}}